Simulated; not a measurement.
{"formula": "CoP2", "space_group": "P2_1/c", "property": "relaxed structure and ground state", "method": {"name": "LAK", "program": "VASP 6.6.1", "in_general": "The crystal is relaxed with density functional theory in VASP, a plane-wave PAW code, using LAK, a meta-GGA functional, with spin. DFT starts from a learned potential's guess (PET-MAD or PET-OMat) where that lies near the starting structure, and from the starting structure too where the guess goes far. A few collinear magnetic orders are tried wherever a moment survives, and the relaxation keeps the starting symmetry unless such an order lowers it. All this is at 0 K, for perfectly ordered crystals, without zero-point energy, spin–orbit coupling, a Hubbard U or long-range dispersion forces. VASP gives the energies, forces and stresses, and our own optimiser moves the atoms and the cell, with the stress corrected for the finite cutoff."}, "values": {"volume_Å3_per_atom": 13.37, "density_g_per_cm3": 5.0, "formation_energy_eV_per_atom": -0.279, "band_gap_eV": 0.5, "least_direct_gap_eV": 0.53, "magnetic_order": "none"}, "structure": {"cell": {"a": 5.583, "b": 5.598, "c": 5.645, "beta": 114.59}, "sites": [["Co", "4e", 0.2288, 0.0029, 0.2141], ["P", "4e", 0.1611, 0.1253, 0.8177], ["P", "4e", 0.3397, 0.6243, 0.1357]], "relaxed_in": "LAK", "starting_structure": "a measured one from the Crystallography Open Database", "before_relaxation": {"space_group": "P2_1/c", "cell": {"a": 5.551, "b": 5.549, "c": 5.614, "beta": 114.71}, "sites": [["Co", "4e", 0.2292, 0.0012, 0.2141], ["P", "4e", 0.1617, 0.1279, 0.818], ["P", "4e", 0.341, 0.6267, 0.1352]]}}, "measured": ["Measured at an unlisted temperature: a = 5.551 Å, b = 5.549 Å, c = 5.614 Å and β = 114.71° (Jeitschko et al., Journal of Solid State Chemistry 52, 320, 1984; COD 1536136). The relaxed volume is 2.1% larger. In the measured cell, the relaxed fractional coordinates put every atom within 0.02 Å of its measured place."], "notes_on_the_results": {"notes": ["Relaxed CoP₂: space group P2_1/c, 12 atoms in the primitive cell, 13.37 Å³ per atom, 5.00 g/cm³", "Neighbours: Co has 6 P at 2.22 to 2.31 Å and 1 Co at 2.69 Å [CoP₆ octahedron, angles 79 to 106°]. P1 has 1 P at 2.20 Å and 3 Co (1 at 2.22, 1 at 2.23 and 1 at 2.24 Å). P2 has 1 P at 2.20 Å and 3 Co (2 at 2.30 and 1 at 2.31 Å).", "Formation energy: −0.279 eV per atom, from ferromagnetic fcc Co (space group Fm-3m; LAK puts this form 66 meV per atom lower than hcp Co) and black P (space group Cmce; measured enthalpies start from red P or else from white P, which lies higher).", "Magnetism: no moments survive from a start with parallel spins.", "Band gap (LAK): 0.50 eV, indirect, from the zone-boundary point k = (0.5, 0, 0) to a point near k = (0.06, 0.02, 0.19). The least direct gap is 0.53 eV, at the zone-boundary point k = (0.5, 0, 0). Here k is in the reciprocal axes of the conventional cell."]}, "run_times": {"this_calculation": ["The learned potential PET-OMat, first guess at the structure, which DFT may not use (12 atoms): 7 s on 4 vCPUs (Intel Xeon).", "VASP, LAK single point (12 atoms, 36 k-points, spin-polarised, light settings): 3.8 min on 4 vCPUs (Intel Xeon).", "VASP, LAK single point (12 atoms, 128 k-points): 85 s on 16 vCPUs (AMD EPYC).", "The learned potential PET-OMat, finite-difference Hessian to precondition DFT's relaxation (12 atoms): 12 s on 4 vCPUs (Intel Xeon).", "VASP, LAK relaxation (12 atoms, 72 k-points, 5 steps): 6.3 min on 16 vCPUs (Intel Xeon).", "VASP, LAK single point with band energies (12 atoms, 128 k-points, bands at 260 k-points): 7.1 min on 16 vCPUs (AMD EPYC).", "Together these used 4.2 vCPU-hours."]}}